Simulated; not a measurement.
{"formula": "CdZnSe2", "space_group": "Cm", "property": "point defect", "of": {"defect": "N on Se's site", "site": ["Se", "2a", 0.6731, 0, 0.5285]}, "method": {"name": "r²SCAN+rVV10 supercell at one k-point, searched from several starting structures in PBEsol, corrected for its size, and set against HSE06's band edges", "program": "VASP 6.6.1, with our DFT code for the band edges and the permittivity, and pydefect 0.10.1 for the correction", "known_error": "Twenty-four acceptors' levels were 0.26 eV from measured ones on average, and mostly too deep; formation energies were 0.5 eV off for Schottky and Frenkel pairs, nearly all in halides, and a like calculation of neutral oxygen vacancies was 0.8 eV off."}, "notes": ["N₂ is taken as no richer than at 1000 K and 1 bar, and all else is at 0 K.", "Only the nearest neighbours are listed, so longer bonds may be left out.", "The remaining notes are on the crystal's structure and ground state.", "The gap in r²SCAN+rVV10 is typically 20 to 30% too narrow, by our tests."], "values": {"host_band_gap_eV": 1.85, "stable_charges": [0, -1], "transition_levels": [{"charges": "0/-1", "above_valence_band_eV": 0.08, "below_conduction_band_eV": 1.77, "kind": "shallow acceptor"}], "formation_energy_with_fermi_level_at_valence_band_top_eV": {"+1": 3.68, "0": 3.11, "-1": 3.19}, "formation_energy_with_fermi_level_in_mid_gap_eV": 2.27, "growth_for_these_energies": {"favours_the_defect": "most", "chemical_potentials_from_elements_at_0_K_eV": {"N": -1.03, "Se": -1.45}, "in_equilibrium_with": ["the phases into which the crystal would decompose, in its place", "elemental Cd", "N₂ gas at 1000 K and 1 bar", "solid ZnSe from the Materials Project"]}}, "structure": {"cell": {"a": 13.726, "b": 4.123, "c": 7.23, "beta": 99.62}, "sites": [["Cd", "2a", 0, 0, 0], ["Cd", "2a", 0.2438, 0, 0.7335], ["Zn", "2a", 0.4926, 0, 0.484], ["Zn", "2a", 0.7485, 0, 0.2447], ["Se", "2a", 0.1949, 0, 0.0709], ["Se", "2a", 0.4381, 0, 0.7878], ["Se", "2a", 0.6731, 0, 0.5285], ["Se", "2a", 0.9295, 0, 0.3179]], "relaxed_in": "r²SCAN+rVV10", "starting_structure": "a calculated one from the Alexandria database"}, "ground_state": {"method": "r²SCAN+rVV10", "program": "our DFT code", "energy_above_hull_meV_per_atom": 10, "magnetic_order": "none"}, "notes_on_the_results": {"notes": ["Charges from +1 to −1 were calculated, in a supercell of 48 atoms whose images lie 11.0 Å apart. There, at one mean-value k-point, away from Γ, VASP relaxed ten defect structures with PBEsol, and then, with r²SCAN+rVV10, the best at each charge that the defect held. A relaxation stops, often at its first step in the second functional, once it is predicted to gain under 4 meV more in the first or 8 meV in the second, and that gain is counted. One that runs out of steps may have up to 50 meV left. The size correction (after Kumagai and Oba) uses a static permittivity of 9.7 to 9.8 by axis. Of three sites it is on the one that is lowest at a charge of −1, by 0.01 and 0.14 eV in PBEsol. Its other charges were started only there, and on another site its levels may differ. Of the four sites that Se has, only three were calculated.", "Aligned by the mean electrostatic potential, HSE06's valence-band top lies 0.29 eV below r²SCAN+rVV10's, and its conduction-band bottom 0.25 eV above r²SCAN+rVV10's, whose gap is 1.30 eV with the supercell's settings. Unless it is said below, a deep level stays put while those edges move, so its depth changes by that edge's shift.", "The level (0/−1) is shallow: no deeper state of its hole was found by a search that began in PBEsol, and a hydrogen-like model with a calculated band mass of 0.54 free-electron masses binds it by roughly 0.078 eV. No positive state was found to be stable in the gap (though the crossing (+1/−1) lies only 0.24 eV inside the valence band).", "At a charge of −1, it has 2 Zn at 1.94 Å and 2 Cd at 2.19 Å, where Se had 2 Zn at 2.45 Å and 2 Cd at 2.63 Å.", "At a charge of +1 it or the atoms near it can rearrange, but the best such structure that was found misses being stable by 0.56 eV where it comes nearest: it has 2 Zn at 2.01 Å, 1 Se at 2.01 Å and 1 Cd at 2.27 Å, where Se had 2 Zn at 2.45 Å and 2 Cd at 2.63 Å (of which 1 Cd is now 4.13 Å away), and lies 1.0 Å off the site, and one Se atom has moved 1.0 Å towards the defect's site.", "These energies put the crystal 10 meV per atom above its competing phases of other formulas, which is within the functional's error, so it is taken as level with them, which narrows the chemical potentials' range or fixes them.", "The remaining notes are on the crystal's structure and ground state.", "Another structure of this formula, one built by analogy in space group I-42d, lies 5 meV per atom below the crystal."]}, "run_times": {"this_property": ["Our DFT code, r²SCAN single point, 2 runs (8 atoms): 9 s (48 k-points) and 24 s (200 k-points) on 4 vCPUs (AMD EPYC).", "Our DFT code, r²SCAN single point with band energies, 3 runs (8 atoms): from 8 s (48 k-points, bands at 5 k-points) to 26 s (48 k-points, bands at 108 k-points) on 4 vCPUs (AMD EPYC), summing to 51 s.", "Our DFT code, HSE06 single point (8 atoms, 80 k-points): 1.8 min on 16 vCPUs (AMD EPYC).", "Our DFT code, r²SCAN DFPT Γ-point phonons, permittivity and Born charges with their ground state (8 atoms, 128 k-points, 363-point k-mesh for the density and further k-points of its own for the field's response): 2.2 min on 16 vCPUs (AMD EPYC).", "pydefect, finite-size charge corrections, 9 runs: 2 to 3 s each on 4 vCPUs (Intel Xeon), summing to 22 s.", "Its runs, timed or not, include those on the perfect crystal, and any on an element, but not those behind its hull of competing phases."]}}